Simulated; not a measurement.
{"formula": "BaSn2S5", "space_group": "Pccn", "property": "an insulator's quasiparticle gap, as photoemission measures it", "method": {"name": "G₀W₀, starting from the crystal as relaxed in r²SCAN+rVV10", "program": "dft", "settings": {"start": "PBE"}, "as_run": ["G₀W₀ from PBE, by the DFT code, on the structure that r²SCAN+rVV10 relaxed in the DFT code, with the screening's full dependence on frequency and without spin–orbit coupling or phonons."], "by_quantity": ["band gap, least direct gap: G₀W₀ from PBE"], "in_general": "One step of many-body perturbation theory corrects a starting functional's band edges for screened exchange and correlation. Excitons, phonons and spin–orbit coupling, which usually lower absorption edges, are left out. Started from r²SCAN it averaged 0.1 eV above 24 simple solids' measured gaps, and started from HSE06 0.3, scattering by 0.2. From r²SCAN, shallow filled d levels left gaps too narrow, by 1.4 eV in CuCl and 0.5 in ZnO, probably partly because our basis is incomplete. The DFT code calculates the quasiparticle levels. Our own scripts extrapolate them in plane waves and k-points, interpolate the corrections onto the crystal's denser bands, and for heavy atoms may estimate spin–orbit coupling from its effect in r²SCAN.", "caveats": ["One step of GW depends on its start. From PBE it usually leaves gaps too narrow, most with shallow filled d levels, or where it more than doubles PBE's gap."]}, "notes": ["G₀W₀ from PBE, by the DFT code, on the structure that r²SCAN+rVV10 relaxed in the DFT code, with the screening's full dependence on frequency and without spin–orbit coupling or phonons."], "caution": "Some of these results are doubtful; see the notes after them.", "values": {"band_gap_by_G₀W₀_from_PBE_in_eV": 2.52, "least_direct_gap_by_G₀W₀_from_PBE_in_eV": 2.62, "excess_of_the_least_direct_gap_over_the_band_gap_by_G₀W₀_from_PBE_in_eV": 0.1}, "structure": {"cell": {"a": 6.673, "b": 10.693, "c": 11.352}, "sites": [["Ba", "4c", 0.25, 0.25, 0.1979], ["Sn", "8e", 0.2463, 0.5597, 0.4716], ["S", "4d", 0.25, 0.75, 0.3438], ["S", "8e", 0.0499, 0.5287, 0.6505], ["S", "8e", 0.0708, 0.1357, 0.4364]], "relaxed_in": "r²SCAN+rVV10", "starting_structure": "a measured one from the Crystallography Open Database"}, "notes_on_the_results": {"notes": ["Band gap by G₀W₀: 2.52 eV, indirect, from a point near k = (0, 0, 0.39) to Γ. At their nearest, the two edges' k-points lie 0.22 Å⁻¹ apart. The least direct gap is 2.62 eV, at Γ. Here k is in the reciprocal axes of the conventional cell.", "In PBE, G₀W₀'s two edge states lie 1.61 eV apart. With bare exact exchange in place of PBE's exchange and correlation they would lie 7.8 eV apart, so screening takes back 5.3 eV. The quasiparticles' weights Z are 0.74 at the top and 0.77 at the bottom.", "Convergence: 8 k-points, with the screening and the empty bands cut off at 100 eV, give an unconverged 2.50 eV. Extrapolating the mesh, from 4 and 8 points, changes that by +0.01 eV. Extrapolating the basis, by runs with harder PAW files and cutoffs of up to 260 eV on a coarser mesh, and by a remainder that is fitted to higher cutoffs in small cells, changes it by +0.01 eV. An edge lies between the mesh's points, where the correction is interpolated. The numerical error is about ±0.06 eV, mostly from the basis.", "Spin–orbit coupling changes r²SCAN's gap by under 0.02 eV."], "on_the_method": {"caveats": ["An edge lies between the mesh's points, where the correction is interpolated. The numerical error is about ±0.06 eV, mostly from the basis."], "uncertainty_of_the_calculation": {"band gap": "0.06 eV"}}}, "run_times": {"this_calculation": ["G₀W₀@PBE quasiparticle energies with their ground state, 3 runs (32 atoms): from 6.4 min (2 k-points, 2,147 bands, 105 eV screening cutoff) to 37 min (8 k-points, 1,975 bands, 100 eV screening cutoff) on 16 vCPUs, summing to 49 min.", "G₀W₀@PBE quasiparticle energies with their ground state (32 atoms, 2 k-points, 1,975 bands, 100 eV screening cutoff): 64 min on 4 vCPUs (Intel Xeon).", "G₀W₀@PBE quasiparticle energies with their ground state, 2 runs (32 atoms, 2 k-points): 13 min (4,066 bands, 165 eV screening cutoff) and 92 min (7,879 bands, 260 eV screening cutoff) on 60 vCPUs (AMD EPYC).", "r²SCAN+rVV10 single point with band energies (32 atoms, 12 k-points, bands at 1 k-point): 14 s on 4 vCPUs (AMD EPYC).", "r²SCAN single point (32 atoms, 12 k-points): 22 s on 4 vCPUs (AMD EPYC).", "r²SCAN single point (32 atoms, 54 k-points): 13 s on 16 vCPUs (AMD EPYC).", "r²SCAN single point with band energies, 3 runs (32 atoms, 12 k-points): from 9 s (bands at 7 k-points) to 22 s (bands at 48 k-points) on 16 vCPUs (AMD EPYC), summing to 45 s.", "r²SCAN single point with band energies (32 atoms, 12 k-points, bands at 2 k-points): 14 s on 4 vCPUs (AMD EPYC).", "r²SCAN+SOC single point with band energies (32 atoms, 12 k-points, with a search for the band edges over many further k-points): 59 s on 16 vCPUs (Intel Xeon).", "Together these used 123 vCPU-hours."]}}